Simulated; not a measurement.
{"formula": "BiTe2", "space_group": "C2/m", "property": "band gap under pressure", "method": {"name": "r²SCAN+rVV10, from cells of slightly less and more volume with the shape and atoms relaxed, at 0 K", "program": "dft", "known_error": "In our tests of r²SCAN on nine mostly stiff crystals without moments, the gap's dE/d ln V was on average 1.0 eV from the measured one and its dE/dP 7 meV per GPa, though a soft crystal's error per GPa can be many times that."}, "notes": ["Its molecules, chains or layers are only weakly bound to one another, so the modulus, and any slope per GPa, is rough.", "The remaining notes are on the crystal's structure and ground state.", "Without spin–orbit coupling, the gap in r²SCAN+rVV10 of a compound of Pb, Bi or Po can be far wider than the real one, as it is in PbTe and Bi₂Te₃.", "With spin–orbit coupling a gap in r²SCAN+rVV10 is usually too narrow, so it needn't be nearer the real one than the gap without."], "caution": "Some of these results are doubtful; see the notes after them.", "structure": {"cell": {"a": 18.362, "b": 4.422, "c": 13.193, "beta": 128.14}, "sites": [["Bi", "4i", 0.1164, 0, 0.4045], ["Bi", "4i", 0.1969, 0, 0.0854], ["Te", "4i", 0.1542, 0, 0.8325], ["Te", "4i", 0.2954, 0, 0.6616], ["Te", "4i", 0.4082, 0, 0.4494], ["Te", "4i", 0.4624, 0, 0.0645]], "relaxed_in": "r²SCAN+rVV10", "starting_structure": "a guess, made by putting other elements into another crystal's structure, and relaxing or resizing it with learned potentials"}, "values": {"gap_slope_with_pressure_meV_per_GPa": null, "gap_slope_with_log_volume_eV": null, "least_direct_gap_slope_with_log_volume_eV": null, "hydrostatic_bulk_modulus_GPa": 21.0}, "ground_state": {"method": "r²SCAN+rVV10", "program": "dft", "energy_above_hull_meV_per_atom": 47, "band_gap_eV": 0.5, "band_gap_with_spin_orbit_eV": 0.0, "magnetic_order": "none"}, "notes_on_the_results": {"notes": ["With 2% less and more volume (steps of 0.02 in ln V), and the shape and atoms relaxed, the pressure changes by +0.45 and −0.39 GPa, which is a bulk modulus of 21.0 GPa. Each 1% of volume changes a by 0.08%, b by 0.23% and c by 0.54%, and the angles too.", "The r²SCAN+rVV10 gap changes by −31 meV when squeezed and by +40 meV when stretched. Those make no single slope. The squeezed side alone gives a dE/d ln V of 1.55 eV and the stretched side 1.99, and neither counts as a result.", "The least direct gap changes by −30 meV when squeezed and by +38 meV when stretched. Those make no single slope. The squeezed side alone gives a dE/d ln V of 1.48 eV and the stretched side 1.90, and neither counts as a result.", "Spin–orbit coupling closes the gap in r²SCAN+rVV10, so these values, which leave it out, may be far off.", "The remaining notes are on the crystal's structure and ground state.", "Learned potentials relaxed some other structures of this formula and put them higher, and DFT didn't calculate them, so one may still be lower."]}, "run_times": {"this_property": ["r²SCAN+rVV10 relaxation in a fixed cell, 9 runs (12 atoms, 96 k-points): from 20 s (4 steps) to 38 s (7 steps) on 16 vCPUs (AMD EPYC), summing to 4.2 min.", "r²SCAN+rVV10 single point with band energies, 3 runs (12 atoms, 60 k-points, bands at 36 k-points): 8 to 12 s each on 16 vCPUs (AMD EPYC), summing to 30 s.", "Together these used 75 vCPU-minutes."]}}